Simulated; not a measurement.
{"formula": "CaMgGe2O6", "space_group": "C2/c", "property": "point defect", "of": {"defect": "O vacancy", "site": ["O", "8f", 0.1355, 0.2633, 0.6591]}, "method": {"name": "HSE06 supercell at one k-point, with the atoms held where r²SCAN left them after a search in PBEsol, and corrected for its size", "program": "VASP 6.6.1, with our DFT code for the band gap and the permittivities, and pydefect 0.10.1 for the correction", "known_error": "Seven anion vacancies' levels were 0.5 eV from measured ones on average."}, "notes": ["Only the nearest neighbours are listed, so longer bonds may be left out.", "The remaining notes are on the crystal's structure and ground state.", "The gap in r²SCAN is typically 20 to 30% too narrow, by our tests."], "caution": "Some of these results are doubtful; see the notes after them.", "structure": {"cell": {"a": 10.124, "b": 8.95, "c": 5.432, "beta": 105.28}, "sites": [["Ca", "4e", 0, 0.1949, 0.25], ["Mg", "4e", 0, 0.5886, 0.25], ["Ge", "8f", 0.2156, 0.0991, 0.7727], ["O", "8f", 0.1081, 0.4089, 0.1333], ["O", "8f", 0.1355, 0.2633, 0.6591], ["O", "8f", 0.1411, 0.0286, 0.0144]], "relaxed_in": "r²SCAN", "starting_structure": "a calculated one from the Materials Cloud three-dimensional crystals database, as copied in the data set Massive Atomic Diversity"}, "values": {"host_band_gap_eV": 5.17, "stable_charges": [2, 0], "further_charges_may_be_stable": true, "transition_levels": [{"charges": "+2/0", "above_valence_band_eV": 2.65, "below_conduction_band_eV": 2.53}]}, "ground_state": {"method": "r²SCAN", "program": "our DFT code", "energy_above_hull_meV_per_atom": 0, "magnetic_order": "none"}, "notes_on_the_results": {"notes": ["Charges from +2 to 0 were calculated, in a supercell of 80 atoms whose images lie 10.1 Å apart. There, at one mean-value k-point, away from Γ, VASP relaxed ten defect structures with PBEsol, and then, with r²SCAN, the best at each charge that the defect held. A relaxation stops, often at its first step in the second functional, once it is predicted to gain under 4 meV more in the first or 8 meV in the second, and that gain is counted. One that runs out of steps may have up to 50 meV left. The size correction (after Kumagai and Oba) uses a static permittivity of 8.4 to 9.5 by axis. Of three sites it is on the one that is lowest at a charge of +2, by 0.59 and 2.38 eV in PBEsol. Its other charges were started only there, and on another site its levels may differ.", "VASP then ran HSE06 on three of the defect's structures and on the perfect cell, with the atoms held. Those are the states that were stable in r²SCAN or might become so, and the hybrid hasn't tested any other charge. The valence-band top is the perfect cell's highest level, moved by r²SCAN's step from its k-point to the true top, and the gap of 5.2 eV is HSE06's by our DFT code.", "As the Fermi level rises through the gap, the defect's charge goes from +2 to 0. (+2/0) lies 2.65 eV above the valence-band top and 2.53 eV below the conduction-band bottom. It takes more than one electron at once (negative U), and there the charge +1 lies 0.68 eV higher. No negative state was found to be stable in the gap.", "Counting from the valence-band top, the study from r²SCAN's energies, in the same gap, has (+2/0) at 2.53 eV.", "At a charge of +2, one Ge atom nearby moves 1.2 Å away from the site, and then has 4 O at 1.71 to 1.86 Å. At a charge of 0, its nearest Ge (at first 1.71 Å away) moves about 0.3 Å inwards, and its nearest Mg (at first 2.06 Å away) moves about 0.15 Å outwards.", "No run was made at a negative charge, since the search stops where PBEsol shows no level of the defect's own for more electrons, so such a state isn't ruled out.", "HSE06 often makes so wide a gap too narrow, by a few tenths of an eV or, in the widest, by over 2 eV, so levels may lie further from one edge or both than is given, and one just inside the true gap may be missed."]}, "run_times": {"this_property": ["Our DFT code, r²SCAN single point (20 atoms, 48 k-points): 13 s on 4 vCPUs (AMD EPYC).", "Our DFT code, HSE06 single point with band energies (20 atoms, 30 k-points, bands at 1 k-point): 58 s on 16 vCPUs (AMD EPYC).", "Our DFT code, r²SCAN single point with band energies (20 atoms, 90 k-points, bands at 4 k-points): 18 s on 4 vCPUs (AMD EPYC).", "Our DFT code, r²SCAN DFPT Γ-point phonons, permittivity and Born charges with their ground state (20 atoms, 48 k-points, further k-points of its own for the field's response): 53 s on 16 vCPUs (Intel Xeon).", "pydefect, finite-size charge corrections, 10 runs: 1 to 3 s each on 4 vCPUs (AMD EPYC), summing to 21 s.", "Its runs, timed or not, include those on the perfect crystal, and the semilocal search for the defect's structures."]}}